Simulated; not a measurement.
{"formula": "Tb2Ni2Zn", "space_group": "Immm", "property": "relaxed structure and formation energy", "method": {"name": "r²SCAN", "program": "our DFT code", "known_error": "On compounds of trivalent lanthanides with 4f in the core in our tests, it missed measured volumes by 1.5% and five formation enthalpies by 0.1 eV per atom on average. Its competing phases and elements may have used one too. Put on one zero, their energies agreed within 0.13 meV per atom in nine of ten, but about one magnetic run in fifty ended in another state."}, "notes": ["A learned potential took the relaxation's first steps, and DFT finished it. No distortion of lower symmetry was looked for, except any that an order of spins or orbitals brings, so the crystal may be unstable against one.", "The hull is built from a list of measured and predicted phases of these elements, in the same method. Most of those were relaxed by a learned potential and then loosely by DFT, which in a few left the potential's cell as it was.", "The states at the Fermi level are averaged over about 0.1 eV.", "Tb is calculated as trivalent, with its 4f electrons held in the core, so their moment and levels are left out. Its PAW file is pslibrary's, regenerated with an added f projector that was set by agreement with VASP.", "Holding 4f in the core leaves false steps in formation energy from one lanthanide to the next. The energy above the hull mostly cancels these steps. A frozen 4f shell overstates the lanthanides' contraction. In our r²SCAN tests against measured cells, insulators' volumes were typically 2% too large with Pr or Nd and 1 to 2% too small with Dy to Tm, against 0.5% too large with Y, La or Lu."], "values": {"formation_energy_eV_per_atom": -0.456, "energy_above_hull_meV_per_atom": 0, "band_gap_eV": 0.0, "states_at_fermi_level_per_eV_per_atom": 0.57, "unenhanced_sommerfeld_coefficient_mJ_per_K2_per_mol_of_atoms": 1.35, "density_g_per_cm3": 9.16, "volume_Å3_per_atom": 18.16, "magnetic_order_without_4f_moments": "none", "dimensions_of_bonding": 3, "is_polar": false, "nearest_neighbours_Å": {"Ni–Ni": 2.47, "Ni–Zn": 2.55, "Tb–Ni": 2.8}, "neighbours": {"Tb": "6 Ni (2 at 2.80 and 4 at 2.94 Å), 4 Zn (2 at 3.12 and 2 at 3.20 Å) and 5 Tb (1 at 3.26 and 4 at 3.49 Å)", "Ni": "2 Ni at 2.47 and 2.85 Å, 2 Zn at 2.55 Å and 6 Tb (2 at 2.80 and 4 at 2.94 Å)", "Zn": "4 Ni at 2.55 Å and 8 Tb (4 at 3.12 and 4 at 3.20 Å) [distorted icosahedron]"}, "lowest_mixture_of_other_formulas": [{"formula": "Tb3Ni3Zn", "space_group": "Cmcm", "share_of_atoms": 0.7, "formation_energy_eV_per_atom": -0.439, "structure_is_by_analogy": true}, {"formula": "TbNiZn", "space_group": "P-62m", "share_of_atoms": 0.3, "formation_energy_eV_per_atom": -0.449, "structure_is_from": "the Materials Project"}], "energy_above_that_mixture_meV_per_atom": -14}, "structure": {"cell": {"a": 4.225, "b": 5.325, "c": 8.07}, "sites": [["Tb", "4i", 0, 0, 0.298], ["Ni", "4g", 0, 0.2677, 0], ["Zn", "2b", 0, 0.5, 0.5]], "relaxed_in": "r²SCAN", "before_relaxation": {"source": "a calculated one from the Materials Project", "space_group": "Immm", "cell": {"a": 4.235, "b": 5.318, "c": 8.07}, "sites": [["Tb", "4i", 0, 0, 0.2981], ["Ni", "4g", 0, 0.2675, 0], ["Zn", "2b", 0, 0.5, 0.5]]}}, "notes_on_the_results": {"notes": ["The formation energy is relative to hcp Tb (taken without spin, though weak 5d moments would lower it by about 20 meV per atom), ferromagnetic fcc Ni and hcp Zn.", "Learned potentials relaxed some other structures of this formula and put them higher, and DFT didn't calculate them, so one may still be lower. The nearest are in space groups Cmmm and P4/mbm, and are estimated to lie about 30 and 60 meV per atom higher.", "The relaxed crystal is itself among the listed phases, one from the Materials Project, and the Materials Project or the COD lists a sample in its space group.", "No lower state came from starting with parallel or opposed spins."]}, "run_times": {"relaxation_and_ground_state": ["The learned potential PET-OMat, first guess at the structure, which DFT may not use (5 atoms): 12 s on 4 vCPUs (AMD EPYC).", "Our DFT code, r²SCAN single point, 9 runs: from 8 s (5 atoms, 432 k-points, light settings) to 24 s (10 atoms, 216 k-points, spin-polarised, light settings) on 4 vCPUs (AMD EPYC), summing to 2.2 min.", "Our DFT code, r²SCAN single point, 2 runs (10 atoms, 216 k-points, spin-polarised, light settings): 10 to 11 s each on 16 vCPUs (AMD EPYC).", "Our DFT code, r²SCAN relaxation (5 atoms, 576 k-points, 7 steps): 22 s on 4 vCPUs (AMD EPYC).", "Our DFT code, r²SCAN single point with band energies (5 atoms, 576 k-points, bands at 356 k-points): 24 s on 4 vCPUs (AMD EPYC).", "Together these used 18 vCPU-minutes."]}}